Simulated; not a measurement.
{"material": "amorphous B₀.₇Sc₀.₃O₀.₉₁N₀.₃₉ on 4H-SiC", "family": "amorphous insulators on GaN and silicon carbide", "design": {"channel": "4H-SiC", "host": "B", "guest": "Sc", "share": 0.3, "nitrogen": 0.3}, "what": "one cell of amorphous B₀.₇Sc₀.₃O₀.₉₁N₀.₃₉", "formula": "Sc17B39N22O51", "method": "Quenched from the melt with the learned potential PET-MAD, which also gave the vibrations, and relaxed with its cell in r²SCAN (our DFT code). The gap with vibrations is from one snapshot, so its difference from the gap at rest is noisy. A gap is at Γ. It passes over one filled level for every 20 anions, and up to as many empty ones that are spread over fewer than ten atoms. The optical permittivity is from r²SCAN in VASP.", "check_against_measurements": {"summary": "Barriers for holes were compared with 18 photoemission values from three groups, mostly of simple oxides on GaN. A change of insulator within one group's values was 0.63 eV off, against 1.03 eV for predicting no change, but among the metal oxides alone it was hardly better than predicting no change. Barriers for electrons failed the same check (1.6 eV off, no better than no change), and oxynitrides, the interface's own dipole and the other properties are unchecked.", "properties": {"barrier for holes": {"bar": "missed, with an error in a change of 0.63 eV, where 0.5 was allowed and predicting no change gives 1.03", "least_change_taken_as_resolved": "0.65 eV"}}, "failed": {"barrier for electrons": "an error in a change of 1.63 eV, against a bar of 0.50 and 1.60 for predicting no change"}}, "known_limit": "Against 12 measured cases on GaN and SiC, ten of this method's conduction edges were within about 0.8 eV, as often high as low. MgO's was about 3 eV too low, and that of an oxide of Al and Ti 1.5 eV too high. So a change in the barrier for electrons between insulators was no better than predicting none.", "caveats": ["By our own rule, a cell is partly crystallised if its cations' strongest Bragg peak is over half a perfect crystal's. Glassy ones have 0.15 to 0.4 of it, and some lie between.", "The hybrid's gaps of these glasses can miss those of real films by about 2 eV either way. Silica's is 9.9 eV against a measured 8.9 (Afanas'ev and Stesmans, 2000), and MgO's barriers on GaN are 2.3 eV for holes and 0.1 for electrons, against a measured 1.2 and 2.8 (Supardan and colleagues, 2019)."], "quench_ps": 14.4, "partly_crystallised": false, "density_g_cm3": 2.244, "optical_permittivity_zz": 2.808, "gap_ev": {"r2scan": 4.321, "hse06": 5.133, "dielectric_dependent_pbe0": 6.889, "dielectric_dependent_pbe0_with_vibrations": 6.398}, "cations": {"B": {"anions_around": 2.821, "median_bond_angstrom": 1.397}, "Sc": {"anions_around": 6.0, "median_bond_angstrom": 2.146}}, "largest_force_left_ev_angstrom": 0.051, "structure_from_learned_potential": {"lattice_angstrom": [[12.073, 0.0, 0.0], [0.0, 12.073, 0.0], [0.0, 0.0, 12.073]], "sites_fractional": [["B", 0.7377, 0.9891, 0.1725], ["Sc", 0.0521, 0.0777, 0.3886], ["B", 0.8428, 0.5572, 0.7694], ["O", 0.0179, 0.8015, 0.7819], ["O", 0.8979, 0.6191, 0.0285], ["Sc", 0.2565, 0.5225, 0.5835], ["B", 0.2676, 0.2571, 0.656], ["O", 0.8402, 0.2205, 0.3261], ["B", 0.3973, 0.4433, 0.3789], ["Sc", 0.9311, 0.1481, 0.8718], ["O", 0.818, 0.9445, 0.1041], ["B", 0.4788, 0.1729, 0.0392], ["O", 0.7322, 0.5526, 0.8064], ["O", 0.6751, 0.4144, 0.0946], ["B", 0.0647, 0.7373, 0.2656], ["N", 0.698, 0.3696, 0.7282], ["B", 0.08, 0.3305, 0.6252], ["O", 0.559, 0.4628, 0.847], ["N", 0.1029, 0.4471, 0.6274], ["O", 0.3271, 0.3499, 0.5904], ["O", 0.7905, 0.2301, 0.1], ["N", 0.9199, 0.0846, 0.7085], ["Sc", 0.0308, 0.4672, 0.2661], ["B", 0.729, 0.6393, 0.2598], ["B", 0.2833, 0.2036, 0.1641], ["N", 0.9657, 0.2907, 0.6484], ["O", 0.772, 0.7344, 0.2619], ["B", 0.4519, 0.9236, 0.6229], ["O", 0.0531, 0.6246, 0.7032], ["Sc", 0.1653, 0.8763, 0.8285], ["N", 0.3195, 0.1731, 0.2735], ["N", 0.5134, 0.3261, 0.6464], ["B", 0.4473, 0.5355, 0.2049], ["N", 0.748, 0.047, 0.2752], ["O", 0.2426, 0.9177, 0.1662], ["O", 0.731, 0.8602, 0.766], ["B", 0.8298, 0.9442, 0.9866], ["N", 0.2395, 0.0315, 0.8818], ["O", 0.2645, 0.3155, 0.1421], ["O", 0.5166, 0.2372, 0.1234], ["O", 0.6679, 0.362, 0.5234], ["O", 0.9047, 0.8652, 0.5997], ["B", 0.349, 0.5352, 0.9549], ["B", 0.1957, 0.9452, 0.4864], ["O", 0.2008, 0.4734, 0.2325], ["O", 0.0286, 0.016, 0.2304], ["Sc", 0.3139, 0.9702, 0.0303], ["B", 0.6268, 0.0496, 0.2646], ["B", 0.7418, 0.3046, 0.824], ["Sc", 0.4018, 0.7047, 0.7777], ["B", 0.5282, 0.9642, 0.0887], ["B", 0.9431, 0.1793, 0.6651], ["Sc", 0.256, 0.6273, 0.2946], ["O", 0.893, 0.0581, 0.4184], ["O", 0.3216, 0.1483, 0.6473], ["Sc", 0.5385, 0.373, 0.9972], ["O", 0.5412, 0.7148, 0.8661], ["Sc", 0.8776, 0.919, 0.7659], ["O", 0.3155, 0.5077, 0.4227], ["O", 0.3665, 0.557, 0.7103], ["B", 0.6292, 0.5023, 0.1495], ["O", 0.28, 0.2944, 0.7722], ["O", 0.0346, 0.2436, 0.377], ["B", 0.2867, 0.4038, 0.2098], ["B", 0.1256, 0.0659, 0.8928], ["N", 0.9287, 0.4388, 0.1386], ["O", 0.0973, 0.1763, 0.9094], ["N", 0.8588, 0.2948, 0.8244], ["B", 0.737, 0.2496, 0.0126], ["B", 0.6583, 0.4619, 0.7928], ["O", 0.17, 0.7851, 0.2975], ["B", 0.2823, 0.0956, 0.3429], ["B", 0.4396, 0.3178, 0.548], ["N", 0.2306, 0.0322, 0.4132], ["O", 0.8768, 0.6666, 0.7805], ["N", 0.4, 0.4269, 0.2539], ["N", 0.0781, 0.9394, 0.501], ["Sc", 0.2721, 0.2013, 0.9096], ["Sc", 0.7135, 0.7386, 0.8602], ["N", 0.6772, 0.2727, 0.9216], ["Sc", 0.413, 0.4002, 0.7566], ["O", 0.2682, 0.8785, 0.5426], ["B", 0.9325, 0.2836, 0.3621], ["B", 0.8276, 0.1043, 0.3431], ["N", 0.242, 0.7124, 0.1309], ["Sc", 0.4859, 0.2444, 0.3009], ["Sc", 0.5242, 0.7063, 0.0306], ["O", 0.2541, 0.7839, 0.7146], ["O", 0.4722, 0.8698, 0.0623], ["B", 0.249, 0.7781, 0.5986], ["O", 0.6843, 0.7288, 0.0334], ["B", 0.2205, 0.8128, 0.1897], ["B", 0.6257, 0.3478, 0.6318], ["O", 0.25, 0.8185, 0.9579], ["B", 0.4014, 0.1253, 0.575], ["N", 0.6191, 0.9811, 0.1608], ["B", 0.0242, 0.5146, 0.6824], ["O", 0.042, 0.9902, 0.879], ["O", 0.473, 0.0561, 0.0403], ["N", 0.6943, 0.5377, 0.2434], ["O", 0.8547, 0.8414, 0.9474], ["B", 0.9125, 0.5275, 0.0784], ["O", 0.9092, 0.3946, 0.3537], ["O", 0.4162, 0.6307, 0.2532], ["B", 0.272, 0.7224, 0.019], ["O", 0.464, 0.8317, 0.6685], ["O", 0.8222, 0.0336, 0.923], ["O", 0.2382, 0.6836, 0.5418], ["O", 0.3644, 0.4325, 0.942], ["N", 0.5205, 0.5352, 0.1089], ["B", 0.9887, 0.9006, 0.5504], ["O", 0.2715, 0.1357, 0.0763], ["O", 0.4544, 0.0196, 0.5783], ["N", 0.9169, 0.4764, 0.7272], ["B", 0.0097, 0.9149, 0.2149], ["O", 0.1559, 0.2477, 0.6177], ["O", 0.6358, 0.3343, 0.3286], ["B", 0.6004, 0.3655, 0.4317], ["O", 0.5497, 0.098, 0.3231], ["Sc", 0.7792, 0.362, 0.2258], ["O", 0.0559, 0.6288, 0.2934], ["N", 0.3407, 0.6443, 0.9549], ["B", 0.986, 0.6991, 0.7544], ["O", 0.4406, 0.2265, 0.9468], ["N", 0.9895, 0.8062, 0.2036], ["Sc", 0.836, 0.7595, 0.1011], ["B", 0.9033, 0.3555, 0.7315], ["N", 0.478, 0.3824, 0.4434], ["O", 0.4385, 0.2006, 0.5004]]}, "structure_after_r2scan": {"lattice_angstrom": [[12.279, -0.269, -0.09], [-0.269, 12.149, -0.08], [-0.09, -0.08, 11.466]], "sites_fractional": [["B", 0.7384, 0.9919, 0.1846], ["Sc", 0.0594, 0.098, 0.398], ["B", 0.8457, 0.5466, 0.7628], ["O", 0.0177, 0.792, 0.7657], ["O", 0.8925, 0.6209, 0.0404], ["Sc", 0.2557, 0.5228, 0.5814], ["B", 0.2584, 0.2736, 0.6553], ["O", 0.832, 0.2313, 0.355], ["B", 0.3965, 0.4407, 0.3715], ["Sc", 0.9404, 0.1456, 0.8719], ["O", 0.8185, 0.9416, 0.1221], ["B", 0.479, 0.1709, 0.0175], ["O", 0.74, 0.5417, 0.8095], ["O", 0.6888, 0.4261, 0.0939], ["B", 0.0692, 0.7389, 0.2788], ["N", 0.6971, 0.3601, 0.73], ["B", 0.0752, 0.3267, 0.6099], ["O", 0.565, 0.4605, 0.8481], ["N", 0.097, 0.4431, 0.6084], ["O", 0.3241, 0.3576, 0.5872], ["O", 0.7871, 0.2337, 0.1204], ["N", 0.9198, 0.0765, 0.7042], ["Sc", 0.0365, 0.4646, 0.2827], ["B", 0.7308, 0.647, 0.283], ["B", 0.2781, 0.205, 0.147], ["N", 0.9648, 0.2818, 0.638], ["O", 0.7658, 0.746, 0.2852], ["B", 0.4386, 0.943, 0.6561], ["O", 0.0439, 0.6209, 0.6709], ["Sc", 0.1662, 0.8598, 0.8142], ["N", 0.3139, 0.173, 0.2612], ["N", 0.5076, 0.33, 0.6488], ["B", 0.4478, 0.5335, 0.1998], ["N", 0.7455, 0.0534, 0.2921], ["O", 0.241, 0.9227, 0.159], ["O", 0.7386, 0.848, 0.7706], ["B", 0.8393, 0.9416, 0.0002], ["N", 0.2395, 0.0129, 0.8617], ["O", 0.2475, 0.3131, 0.1344], ["O", 0.5121, 0.2369, 0.1102], ["O", 0.6603, 0.3551, 0.5194], ["O", 0.9014, 0.8632, 0.5883], ["B", 0.3582, 0.5269, 0.9686], ["B", 0.1919, 0.9473, 0.4819], ["O", 0.2002, 0.4763, 0.2304], ["O", 0.033, 0.0169, 0.2395], ["Sc", 0.3193, 0.9668, 0.0193], ["B", 0.6288, 0.063, 0.2667], ["B", 0.7452, 0.2958, 0.8264], ["Sc", 0.393, 0.7068, 0.7944], ["B", 0.5325, 0.9694, 0.0824], ["B", 0.9416, 0.1698, 0.6556], ["Sc", 0.2573, 0.634, 0.305], ["O", 0.9039, 0.0713, 0.428], ["O", 0.314, 0.1658, 0.669], ["Sc", 0.5484, 0.3737, 0.0022], ["O", 0.5409, 0.7076, 0.872], ["Sc", 0.8854, 0.9099, 0.7674], ["O", 0.3228, 0.506, 0.4208], ["O", 0.3654, 0.5612, 0.7129], ["B", 0.6409, 0.5074, 0.1568], ["O", 0.2624, 0.3194, 0.7737], ["O", 0.0306, 0.2642, 0.3708], ["B", 0.2774, 0.404, 0.2017], ["B", 0.1288, 0.0492, 0.8753], ["N", 0.9317, 0.4417, 0.1491], ["O", 0.1083, 0.1601, 0.8867], ["N", 0.8598, 0.2857, 0.8214], ["B", 0.7374, 0.2463, 0.0251], ["B", 0.6626, 0.4531, 0.7955], ["O", 0.1735, 0.7931, 0.3038], ["B", 0.2805, 0.0972, 0.3367], ["B", 0.4337, 0.3208, 0.5463], ["N", 0.2319, 0.0407, 0.4184], ["O", 0.8783, 0.6568, 0.7663], ["N", 0.3937, 0.4238, 0.2415], ["N", 0.0771, 0.9471, 0.4997], ["Sc", 0.2811, 0.1857, 0.873], ["Sc", 0.7106, 0.7265, 0.8637], ["N", 0.6812, 0.2662, 0.9276], ["Sc", 0.4124, 0.4081, 0.7615], ["O", 0.2602, 0.8735, 0.5308], ["B", 0.927, 0.2969, 0.3784], ["B", 0.8274, 0.1142, 0.3608], ["N", 0.2396, 0.7181, 0.1327], ["Sc", 0.4781, 0.2437, 0.2899], ["Sc", 0.5278, 0.7067, 0.0468], ["O", 0.2481, 0.7613, 0.6967], ["O", 0.4759, 0.8718, 0.0636], ["B", 0.247, 0.7683, 0.5759], ["O", 0.6859, 0.7296, 0.0439], ["B", 0.2194, 0.8186, 0.1903], ["B", 0.6199, 0.3423, 0.6327], ["O", 0.2696, 0.8043, 0.9394], ["B", 0.3871, 0.1352, 0.5889], ["N", 0.6242, 0.9956, 0.1558], ["B", 0.0179, 0.5083, 0.6616], ["O", 0.0446, 0.9722, 0.87], ["O", 0.4772, 0.0548, 0.0236], ["N", 0.7035, 0.5433, 0.259], ["O", 0.8644, 0.8402, 0.9595], ["B", 0.912, 0.5304, 0.0899], ["O", 0.9053, 0.4068, 0.375], ["O", 0.4124, 0.6296, 0.2398], ["B", 0.2784, 0.7171, 0.0196], ["O", 0.45, 0.8561, 0.7093], ["O", 0.8374, 0.0316, 0.9353], ["O", 0.2444, 0.6775, 0.5049], ["O", 0.378, 0.4268, 0.9535], ["N", 0.5335, 0.5325, 0.1152], ["B", 0.9856, 0.9037, 0.542], ["O", 0.2797, 0.1384, 0.0519], ["O", 0.4379, 0.034, 0.6022], ["N", 0.9165, 0.4669, 0.7173], ["B", 0.0121, 0.9148, 0.2313], ["O", 0.1532, 0.2495, 0.6016], ["O", 0.6262, 0.34, 0.315], ["B", 0.5933, 0.365, 0.4245], ["O", 0.5494, 0.1086, 0.3222], ["Sc", 0.7812, 0.3714, 0.2395], ["O", 0.0645, 0.6297, 0.3043], ["N", 0.3456, 0.6336, 0.9694], ["B", 0.9825, 0.6913, 0.7321], ["O", 0.4451, 0.2204, 0.9184], ["N", 0.9901, 0.8055, 0.223], ["Sc", 0.8368, 0.76, 0.1182], ["B", 0.9043, 0.3461, 0.7249], ["N", 0.4748, 0.3806, 0.4378], ["O", 0.4196, 0.2024, 0.5025]]}, "run_times": ["r²SCAN and HSE06 on the channel's crystal in our DFT code (8 atoms): 8 s on 16 vCPUs (Intel Xeon).", "melt, quench and vibrations of the glass with PET-MAD, 6 runs (129 atoms): 2,625 to 3,085 s each on 4 vCPUs (AMD EPYC).", "r²SCAN relaxation of the glass in our DFT code, 6 runs (129 atoms): 164 to 560 s each on 16 vCPUs (AMD EPYC, Intel Xeon).", "levels of the glass in our DFT code, once with HSE06 and twice with dielectric-dependent PBE0, 6 runs (129 atoms): 253 to 499 s each on 16 vCPUs (AMD EPYC).", "melt and quench of the insulator on the channel with PET-MAD, 10 runs (303 atoms): 609 to 1,856 s each on 16 vCPUs (AMD EPYC, Intel Xeon).", "r²SCAN relaxation of the stack in our DFT code, 10 runs (399 atoms): 213 to 675 s each on 16 vCPUs (Intel Xeon)."]}